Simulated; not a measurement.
{"formula": "YPtP", "space_group": "P-6m2", "property": "band gap", "method": {"name": "HSE06, without phonons or spin–orbit coupling, but for the values that name the coupling", "program": "dft", "known_error": "In our tests HSE06 closed several narrow gaps, of up to 0.3 eV, and an optical one of 0.75 eV. A zero can also be false where the real crystal has a lower symmetry."}, "structure": {"cell": {"a": 4.101, "c": 3.92}, "sites": [["Y", "1a", 0, 0, 0], ["Pt", "1d", "1/3", "2/3", 0.5], ["P", "1f", "2/3", "1/3", 0.5]], "relaxed_in": "r²SCAN", "starting_structure": "a calculated one from the Materials Project"}, "values": {"band_gap_eV": 0.0, "band_gap_with_spin_orbit_eV": 0.0}, "ground_state": {"method": "r²SCAN", "program": "dft", "energy_above_hull_meV_per_atom": 0, "band_gap_eV": 0.0, "band_gap_with_spin_orbit_eV": 0.0, "magnetic_order": "none"}, "notes_on_the_results": {"notes": ["When HSE06 is made self-consistent with spin–orbit coupling, there is still no gap."]}, "run_times": {"this_property": ["HSE06 single point with band energies (3 atoms, 7×7×7 k-mesh, bands at 4 k-points): 29 s on 16 vCPUs (Intel Xeon).", "r²SCAN+SOC single point with band energies (3 atoms, 576 k-points, with a search for the band edges): 33 s on 4 vCPUs (Intel Xeon).", "HSE06+SOC single point with band energies (3 atoms, 7×7×7 k-mesh, bands at 4 k-points): 1.9 min on 16 vCPUs (Intel Xeon).", "Together these used 41 vCPU-minutes."]}}